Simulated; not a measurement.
{"formula": "K2Ag2SiS4", "space_group": "Fddd", "property": "refractive index and optical absorption", "method": {"name": "r²SCAN by independent particles, moved to HSE06's gap, without excitons, local fields, phonons or spin–orbit coupling", "program": "dft", "known_error": "In our tests on 54 crystals with direct gaps over 1.2 eV, it missed the refractive index measured below the gap by 3% on average, while Abbe numbers were about a quarter too high, and absorption near the edge was often only half the measured."}, "notes": ["The onsets share the error of HSE06's gap. In our tests on 80 compounds of Cu or Ag, HSE06 missed the measured gap by 0.35 eV on average, and was usually too narrow.", "The remaining notes are on the crystal's structure and ground state.", "r²SCAN puts Cu's and Ag's filled d levels too high, so such a compound's gap is typically 0.6 to 1.1 eV too narrow, and can close."], "structure": {"origin_choice": 2, "cell": {"a": 6.337, "b": 13.265, "c": 21.001}, "sites": [["K", "16g", 0.125, 0.125, 0.3116], ["Ag", "16g", 0.125, 0.125, 0.5528], ["Si", "8a", 0.125, 0.125, 0.125], ["S", "32h", 0.0604, 0.276, 0.4333]], "relaxed_in": "r²SCAN", "starting_structure": "a guess, made by putting other elements into another crystal's structure, and relaxing or resizing it with learned potentials"}, "values": {"refractive_index_at_long_wavelengths": 2.13, "electronic_permittivity": 4.54, "refractive_index_at_589_nm": 2.22, "refractive_index_at_589_nm_by_polarisation": {"along a": 2.25, "along b": 2.18, "along c": 2.22}, "birefringence_at_long_wavelengths": 0.066, "birefringence_at_589_nm": 0.073, "abbe_number": 18, "onset_of_direct_absorption_at_1_per_μm_eV": 3.89, "onset_above_band_gap_eV": 0.57, "onset_of_direct_absorption_at_10_per_μm_eV": 4.18, "direct_absorption_at_589_nm_per_μm": 0, "efficiency_of_an_ideal_solar_cell_0.5_μm_thick_by_direct_absorption_percent": 0.3}, "ground_state": {"method": "r²SCAN", "program": "dft", "energy_above_hull_meV_per_atom": 0, "magnetic_order": "none"}, "notes_on_the_results": {"notes": ["Every transition is moved up by 0.62 eV, which makes the least direct gap 3.32 eV, as in HSE06. That is also its band gap.", "The transition across r²SCAN's least direct gap, at Γ, is forbidden or nearly so: its Kane energy 2|p|²/m is under 0.01 eV. The first transition at that point whose mean Kane energy is 1 eV or more lies 0.38 eV higher.", "Direct absorption that is under 1 per μm, but can still matter in a thick piece, begins at the least direct gap of 3.32 eV.", "Some polarisation reaches 1 per μm at 3.74 eV, and at 4.14 eV all of them do, a spread of 0.39 eV. By axis, it is first reached at 4.14 eV along a, 4.02 eV along b and 3.74 eV along c.", "Up to 10 eV, the mean ε₂, smoothed by 0.1 eV, has peaks of 7.7 at 5.7 eV and 5.6 at 8.4 eV."]}, "run_times": {"this_property": ["HSE06 single point with band energies (18 atoms, 24 k-points, bands at 2 k-points): 24 s on 16 vCPUs (AMD EPYC).", "r²SCAN single point with independent-particle optics (18 atoms, 48 k-points, 24-point k-mesh for the optics, 165 bands, k·p interpolation between the k-points): 2.2 min on 4 vCPUs (Intel Xeon).", "r²SCAN single point with independent-particle optics (18 atoms, 48 k-points, 1 k-point for the optics, 36 empty bands): 32 s on 4 vCPUs (Intel Xeon).", "Together these used 17 vCPU-minutes."]}}